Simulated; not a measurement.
{"formula": "Zr2MnFe", "space_group": "P4/mmm", "property": "relaxed structure and formation energy", "method": {"name": "r²SCAN", "program": "dft", "known_error": "On magnetic metals in our tests, it missed measured formation enthalpies by 0.08 eV per atom and volumes by 2% on average. Its competing phases and elements may have used any of our builds. Put on one zero, their energies agreed within 0.13 meV per atom in nine of ten, but about one magnetic run in fifty ended in another state."}, "notes": ["A learned potential took the relaxation's first steps, and DFT finished it. No distortion of lower symmetry was looked for, except any that an order of spins or orbitals brings, so the crystal may be unstable against one.", "The hull is built from a list of measured and predicted phases of these elements, in the same method. Most of those were relaxed by a learned potential and then loosely by DFT, which in a few left the potential's cell as it was.", "In our tests the cohesive energies of 22 transition metals missed by 0.4 eV per atom on average, and a compound carries its elements' errors in proportion.", "The states at the Fermi level are averaged over about 0.1 eV.", "The formation energy is relative to ω-Zr (lower in r²SCAN than its usual form), antiferromagnetic δ-Mn (lower in r²SCAN than its usual form) and ferromagnetic bcc Fe.", "r²SCAN puts the magnetic metals Cr, Fe and Co too low in energy beside many of their compounds, so one that has been made can seem unstable, most of all where that element is among its competing phases. In our tests, the formation energies of CoSb, Co₂P, Zr₂Co, HfCo₂, FeGe, FeSi and Cr₃Si lay about 0.1 to 0.2 eV per atom above measured ones, but those of Pt's alloys with Cr or Fe (CrPt₃, FePt, FePt₃ and Fe₃Pt) lay about as far below.", "r²SCAN can give a metal moments that are too large, or that the real one lacks, and can choose the wrong order."], "values": {"formation_energy_eV_per_atom": 0.0, "energy_above_hull_meV_per_atom": 138, "cohesive_energy_eV_per_atom": 4.82, "band_gap_eV": 0.0, "states_at_fermi_level_per_eV_per_atom": 1.16, "unenhanced_sommerfeld_coefficient_mJ_per_K2_per_mol_of_atoms": 2.73, "density_g_per_cm3": 6.84, "volume_Å3_per_atom": 17.79, "magnetic_order": "ferrimagnetic", "kind_of_order_is_decided_in_this_method": true, "net_moment_μB_per_formula_unit": 3.49, "dimensions_of_bonding": 3, "is_polar": false, "nearest_neighbours_Å": {"Zr–Fe": 2.85, "Zr–Mn": 2.85}, "neighbours": {"Zr": "4 Mn at 2.85 Å, 4 Fe at 2.85 Å and 6 Zr at 3.29 Å", "Mn": "8 Zr at 2.85 Å, 2 Mn at 3.29 Å and 4 Fe at 3.29 Å", "Fe": "8 Zr at 2.85 Å, 2 Fe at 3.29 Å and 4 Mn at 3.29 Å"}, "lowest_mixture_of_other_formulas": [{"formula": "ZrFe2", "space_group": "Fd-3m", "share_of_atoms": 0.375, "formation_energy_eV_per_atom": -0.199, "structure_is_from": "the Materials Project"}, {"formula": "ZrMn2", "space_group": "P6_3/mmc", "share_of_atoms": 0.375, "formation_energy_eV_per_atom": -0.171, "structure_is_from": "the Materials Project"}, {"formula": "Zr", "share_of_atoms": 0.25}], "energy_above_that_mixture_meV_per_atom": 138}, "structure": {"cell": {"a": 4.652, "c": 3.287}, "sites": [["Zr", "2e", 0, 0.5, 0.5], ["Mn", "1a", 0, 0, 0], ["Fe", "1c", 0.5, 0.5, 0]], "relaxed_in": "r²SCAN", "before_relaxation": {"source": "a calculated one from the Alexandria database", "space_group": "P4/mmm", "cell": {"a": 4.499, "c": 3.178}, "sites": [["Zr", "2e", 0, 0.5, 0.5], ["Mn", "1a", 0, 0, 0], ["Fe", "1c", 0.5, 0.5, 0]]}}, "notes_on_the_results": {"notes": ["Another structure of this formula, one built by analogy with a form of Zr₂TcFe, in space group Fm-3m, lies 13 meV per atom below the crystal. That structure has a formation energy of −0.013 eV per atom and 17.9 Å³ per atom, and is listed with 4 atoms in its primitive cell. On its own mesh of k-points, that structure's gap is zero in r²SCAN."]}, "run_times": {"relaxation_and_ground_state": ["The learned potential PET-OMat, first guess at the structure, which DFT may not use (4 atoms): 12 s on 4 vCPUs (Intel Xeon).", "r²SCAN single point, 3 runs (4 atoms, spin-polarised): from 16 s (175 k-points) to 25 s (512 k-points, light settings) on 4 vCPUs (Intel Xeon), summing to 66 s.", "r²SCAN relaxation (4 atoms, 588 k-points, spin-polarised, 7 steps): 20 s on 4 vCPUs (Intel Xeon).", "r²SCAN relaxation, 4 runs (spin-polarised): from 18 s (8 atoms, 252 k-points, 5 steps) to 48 s (8 atoms, 648 k-points, 4 steps) on 16 vCPUs (Intel Xeon), summing to 2.3 min.", "r²SCAN single point, 17 runs (spin-polarised, light settings): from 9 s (4 atoms, 588 k-points) to 77 s (16 atoms, 144 k-points) on 4 vCPUs (Intel Xeon), summing to 8.8 min.", "r²SCAN single point, 2 runs (spin-polarised): 16 s (16 atoms, 192 k-points, light settings) and 50 s (8 atoms, 648 k-points) on 16 vCPUs (Intel Xeon).", "r²SCAN single point with band energies (4 atoms, 2,744 k-points, bands at 282 k-points, spin-polarised): 6 s on 16 vCPUs (AMD EPYC).", "Together these used 97 vCPU-minutes."]}}